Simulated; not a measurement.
{"formula": "Bi4Te3Se3", "space_group": "Cm", "property": "surface energy and band edges", "of": {"face": "(1 0 0)", "terminations": ["2 Te, with 2 Bi at 1.77 Å beneath it as cut", "Te, with Se at 0.24 Å beneath it as cut"]}, "method": {"name": "r²SCAN+rVV10 on a slab", "program": "dft"}, "notes": ["The cut breaks no bond between nearest neighbours.", "The slab's two sides differ, so its energy and stress are their means, and any pair of numbers is in the order of the terminations.", "The slab is bare and stoichiometric. A learned potential (PET-OMat) chose its cut.", "The values leave out spin–orbit coupling.", "The remaining notes are on the crystal's structure and ground state.", "The ground state's two gaps alone don't show whether spin–orbit coupling has inverted the bands.", "Without spin–orbit coupling, the gap in r²SCAN+rVV10 of a compound of Pb, Bi or Po can be far wider than the real one, as it is in PbTe and Bi₂Te₃.", "With spin–orbit coupling a gap in r²SCAN+rVV10 is usually too narrow, unless the bands are inverted, so it needn't be nearer the real one than the gap without."], "caution": "Some of these results are doubtful; see the notes after them.", "structure": {"cell": {"a": 20.549, "b": 4.264, "c": 7.378, "beta": 96.98}, "sites": [["Bi", "2a", 0, 0, 0], ["Bi", "2a", 0.1828, 0, 0.3901], ["Bi", "2a", 0.4979, 0, 0.4997], ["Bi", "2a", 0.6821, 0, 0.8997], ["Te", "2a", 0.4124, 0, 0.8071], ["Te", "2a", 0.7687, 0, 0.5904], ["Te", "2a", 0.9117, 0, 0.3011], ["Se", "2a", 0.092, 0, 0.6976], ["Se", "2a", 0.2568, 0, 0.0873], ["Se", "2a", 0.5904, 0, 0.1982]], "relaxed_in": "r²SCAN+rVV10", "starting_structure": "a calculated one from the Alexandria database", "slab": {"atoms": 30, "thickness_A": 30.6, "surface_cell": {"a": 4.26, "b": 7.38, "gamma": 90.0}}}, "values": {"mean_surface_energy_J_per_m2": null, "ionisation_energy_eV": null, "electron_affinity_eV": null}, "ground_state": {"method": "r²SCAN+rVV10", "program": "dft", "energy_above_hull_meV_per_atom": 1, "magnetic_order": "none"}, "notes_on_the_results": {"notes": ["As cut, the slab has an electric field inside, from a polar cut or from charge that passes between its sides, and it wasn't relaxed. Another termination of this face needn't have one. Such a field tilts a slab's levels, and makes its energy depend on its thickness. So its figures are unreliable, and none is given as a value."], "on_the_method": {"known_error": "None applies, since it gives no value."}}, "run_times": {"this_property": ["The learned potential PET-OMat, first guess at the structure, which DFT may not use (10 atoms): 12 s on 4 vCPUs (Intel Xeon).", "The learned potential PET-OMat, screening and relaxations of candidate slabs (at most 128 atoms, 16 faces): 3.8 min on 16 vCPUs (AMD EPYC).", "r²SCAN+rVV10 single point (30 atoms, 28 k-points, cell with vacuum): 31 s on 16 vCPUs (AMD EPYC).", "r²SCAN+rVV10 single point (10 atoms, 112 k-points): 35 s on 4 vCPUs (AMD EPYC).", "r²SCAN+rVV10 single point with band energies, 2 runs (10 atoms, 64 k-points, bands at 1 k-point): 18 to 19 s each on 4 vCPUs (AMD EPYC).", "HSE06 single point with band energies (10 atoms, 64 k-points, bands at 5 k-points): 47 s on 16 vCPUs (AMD EPYC).", "Together these used 86 vCPU-minutes."]}}